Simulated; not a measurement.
{"formula": "Hf7TiO16", "space_group": "P-1", "property": "Seebeck coefficient against doping and temperature", "of": {"carriers": "holes"}, "method": {"name": "Boltzmann equation at a constant relaxation time, on r²SCAN's bands with spin–orbit coupling", "program": "The DFT code and BoltzTraP2 26.3.1"}, "notes": ["BoltzTraP2 interpolated the bands from 291 k-points that symmetry leaves distinct, and misses further points near the edges by about 2 meV.", "Each mass is that of one parabolic band with as many holes and the same conductivity or Seebeck coefficient.", "The values without an axis are for grains of all orientations side by side. In so low a symmetry the axes are the conductivity's principal ones, which are found anew at each doping and temperature.", "While one sign of carrier conducts, the coefficient depends on how the relaxation time changes with energy, and not on its length. The second set of values has scattering in proportion to the density of states, which in doped crystals missed measurements by more, nearly always falling short, and sometimes had the wrong sign.", "The highest power factor is sought among the dopings of 10¹⁷ to 10²¹ per cm³ that give the coefficient the carriers' own sign, and leave the Fermi level within 0.5 eV of the gap.", "Doping only moves the Fermi level in the static crystal's bands, which is crude at 10²¹ per cm³. Phonon drag and polarons are left out, and whether the crystal can be so doped or so heated isn't calculated.", "The remaining notes are on the crystal's structure and ground state.", "In a wide-gap oxide of Ti, V, Nb, Ta, Mo or W, the gap in r²SCAN is typically 0 to 15% below the measured edge of absorption, by our tests."], "caution": "Some of these results are doubtful; see the notes after them.", "values": {"net_doping_per_cm3": [1e+18, 1e+19, 1e+20, 1e+21], "seebeck_coefficient_microvolt_per_K": {"300 K": [683, 485, 289, 100], "600 K": [743, 544, 346, 147], "900 K": [774, 575, 377, 178]}, "seebeck_coefficient_with_scattering_by_density_of_states_microvolt_per_K": {"300 K": [627, 430, 242, 94], "600 K": [715, 517, 320, 128], "900 K": [748, 549, 351, 152]}, "seebeck_coefficient_by_axis_microvolt_per_K": {"best conducting": {"300 K": [695, 497, 301, 109], "600 K": [741, 542, 343, 137], "900 K": [761, 562, 363, 159]}, "second": {"300 K": [673, 475, 279, 85], "600 K": [735, 537, 338, 144], "900 K": [772, 574, 375, 180]}, "third": {"300 K": [642, 444, 252, 121], "600 K": [803, 606, 411, 242], "900 K": [854, 656, 458, 261]}}, "conductivity_over_relaxation_time_1e18_per_ohm_m_s": {"300 K": [0.011, 0.11, 1.1, 10], "600 K": [0.0097, 0.097, 0.96, 9.0], "900 K": [0.0083, 0.083, 0.82, 7.6]}, "conductivity_over_relaxation_time_by_axis_1e18_per_ohm_m_s": {"best conducting": {"300 K": [0.017, 0.17, 1.7, 18], "600 K": [0.016, 0.16, 1.6, 15], "900 K": [0.013, 0.13, 1.3, 12]}, "second": {"300 K": [0.013, 0.13, 1.3, 12], "600 K": [0.011, 0.11, 1.1, 9.7], "900 K": [0.0092, 0.092, 0.92, 8.4]}, "third": {"300 K": [0.002, 0.019, 0.18, 1.3], "600 K": [0.0019, 0.019, 0.19, 2.0], "900 K": [0.0023, 0.023, 0.23, 2.5]}}, "fermi_level_below_the_valence_band_top_eV": {"300 K": [-0.14, -0.08, -0.01, 0.08], "600 K": [-0.33, -0.21, -0.09, 0.06], "900 K": [-0.54, -0.36, -0.18, 0.02]}, "conductivity_mass_in_electron_masses": {"300 K": [2.7, 2.7, 2.7, 2.7], "600 K": [2.9, 2.9, 2.9, 3.1], "900 K": [3.4, 3.4, 3.4, 3.7]}, "seebeck_mass_in_electron_masses": {"300 K": [4.3, 4.3, 4.3, 3.6], "600 K": [3.4, 3.4, 3.4, 3.0], "900 K": [2.9, 2.9, 2.9, 2.6]}, "highest_power_factor_over_relaxation_time_1e10_W_per_m_K2_s": {"300 K": 13, "600 K": 21, "900 K": 24}, "doping_at_that_power_factor_per_cm3": {"300 K": 5e+20, "600 K": 7e+20, "900 K": 9e+20}, "seebeck_coefficient_at_that_power_factor_microvolt_per_K": {"300 K": 164, "600 K": 180, "900 K": 188}, "gap_of_these_bands_eV": 3.3}, "structure": {"cell": {"a": 8.411, "b": 8.476, "c": 9.424, "alpha": 111.07, "beta": 107.69, "gamma": 104.98}, "sites": [["Hf", "2i", 0.1209, 0.3688, 0.0363], ["Hf", "2i", 0.124, 0.8671, 0.5358], ["Hf", "2i", 0.1643, 0.1606, 0.2839], ["Hf", "2i", 0.3313, 0.8396, 0.2135], ["Hf", "2i", 0.3337, 0.3446, 0.7198], ["Hf", "2i", 0.3742, 0.1289, 0.9658], ["Hf", "2i", 0.3745, 0.6322, 0.4668], ["Ti", "2i", 0.1717, 0.6536, 0.778], ["O", "2i", 0.0878, 0.8821, 0.1413], ["O", "2i", 0.0891, 0.3914, 0.6436], ["O", "2i", 0.0993, 0.3963, 0.266], ["O", "2i", 0.1119, 0.9006, 0.7664], ["O", "2i", 0.1325, 0.0999, 0.4898], ["O", "2i", 0.1333, 0.595, 0.9847], ["O", "2i", 0.2387, 0.6975, 0.6185], ["O", "2i", 0.244, 0.2041, 0.1148], ["O", "2i", 0.2573, 0.7997, 0.391], ["O", "2i", 0.2608, 0.303, 0.8926], ["O", "2i", 0.3617, 0.8979, 0.0081], ["O", "2i", 0.3671, 0.4058, 0.5154], ["O", "2i", 0.3897, 0.1007, 0.7346], ["O", "2i", 0.3894, 0.6017, 0.2362], ["O", "2i", 0.4049, 0.6212, 0.8593], ["O", "2i", 0.4131, 0.1202, 0.3599]], "relaxed_in": "r²SCAN", "starting_structure": "an ordered model of a disordered alloy, made by putting other elements into a structure from the Materials Project or the Crystallography Open Database and relaxing it with the learned potential PET-OMat"}, "ground_state": {"method": "r²SCAN", "program": "dft", "energy_above_hull_meV_per_atom": 16, "magnetic_order": "none"}, "notes_on_the_results": {"notes": ["The bands have a gap of 3.30 eV, against a gap of 3.30 eV without spin–orbit coupling.", "Within 0.3 eV of their top, the valence bands have maxima at Γ (one valley), at Γ (one valley, 0.15 eV lower) and at a point near k = (0.12, −0.17, 0.29) (2 valleys, 0.22 eV lower). Here k is in the reciprocal axes of the conventional cell. Valleys with a barrier of under 15 meV between them count as one."], "on_the_method": {"known_error": "In our only tests with gaps over 1 eV in r²SCAN, on three oxides and TiCoSb, whose gaps reach 2.2 eV, it fell short of all 14 measured coefficients, typically by a third."}}, "run_times": {"this_property": ["r²SCAN+SOC single point with band energies, 6 runs (48 atoms, 3×3×3 k-mesh): from 2.0 min (bands at 21 k-points) to 4.0 min (bands at 67 k-points) on 16 vCPUs (AMD EPYC), summing to 21 min.", "BoltzTraP2, band interpolation and Boltzmann transport (48 atoms, 29 bands, 291 irreducible k-points): 7 s on 4 vCPUs (AMD EPYC).", "BoltzTraP2, band interpolation and search for valleys (48 atoms, 29 bands, 291 irreducible k-points): 4 s on 4 vCPUs (AMD EPYC).", "Together these used 5.6 vCPU-hours."]}}